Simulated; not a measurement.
{"series": "Core levels of the products of the adsorption of ClF3 on β-Si₃N₄(0001)", "what_changes": "how the surface is ended", "about": "These values are gathered from the members' own records, and the series may have further members that aren't given here. A pair of members is compared in the methods that have both. The methods disagree on it if two put it in opposite orders, each by more than any stated margin, and it's otherwise too close to tell if one is within that margin. Signs are counted likewise. A percentage is null where the mean size is within the margin. Agreement between methods doesn't show that they're right.", "quantities": [{"quantity": "F 1s binding energy from the clean face's vacuum level, in eV", "methods_and_checks": ["Plane-wave PAW DFT in VASP 6.6.1, as the difference of total energies with and without a core hole, corrected on a surface for the hole's periodic images. Each functional takes the same structure, which r²SCAN+rVV10 in our DFT code relaxed, mostly from a learned potential's proposal. Each element's binding energies are tied to one measured line, so the functionals' agreement on their size shows little, and it's their changes between members that test them. The runs have a frozen core, and on our test molecules r²SCAN's 2p shifts of Al, Si, P and S were on average 6 to 7% larger than all-electron PySCF's, by up to 0.6 eV, and some metals' were off by as large a share or more. A small shift whose initial- and final-state parts nearly cancel can be off by a larger one. A member with unlike atoms of an element gives the sort that its note names. Unless the quantity names an element, that atom can be of another element from one member to the next, as the one that binds comes first. Outside metals each face has its own zero, its vacuum level, so a change of binding energy between faces includes that of their potentials, and spectra wouldn't show it as it stands. Members can differ in their site and coverage, and their own records have the known errors."], "members": [{"member": "bare β-Si₃N₄(0001)", "note": "1s of F, bonded to Si of the surface; its sort is unchecked against measurements", "r²SCAN": 691.36, "HSE06": 691.52, "PBEsol": 691.16}, {"member": "β-Si₃N₄(0001) with 6.0 NH₂ and 6.0 NH per nm²", "note": "1s of F, bonded to N of the surface; its own record has a doubt; its sort is unchecked against measurements. Its energy was slow to settle, probably as electrons drifted into a level that the hole pulls down, so every functional's value may include some or all of that transfer. Its values, but for PBEsol's, are from a second start, which stops sooner, with less transfer of electrons, and where a transfer is real the first may be the better.", "HSE06": 690.94, "PBEsol": 690.6}]}, {"quantity": "shift from free ClF3's F bonded to Cl, in eV", "methods_and_checks": ["Plane-wave PAW DFT in VASP 6.6.1, as the difference of total energies with and without a core hole, corrected on a surface for the hole's periodic images. Each functional takes the same structure, which r²SCAN+rVV10 in our DFT code relaxed, mostly from a learned potential's proposal. Each element's binding energies are tied to one measured line, so the functionals' agreement on their size shows little, and it's their changes between members that test them. The runs have a frozen core, and on our test molecules r²SCAN's 2p shifts of Al, Si, P and S were on average 6 to 7% larger than all-electron PySCF's, by up to 0.6 eV, and some metals' were off by as large a share or more. A small shift whose initial- and final-state parts nearly cancel can be off by a larger one. A member with unlike atoms of an element gives the sort that its note names. Unless the quantity names an element, that atom can be of another element from one member to the next, as the one that binds comes first. Outside metals each face has its own zero, its vacuum level, so a change of binding energy between faces includes that of their potentials, and spectra wouldn't show it as it stands. Members can differ in their site and coverage, and their own records have the known errors."], "members": [{"member": "bare β-Si₃N₄(0001)", "note": "1s of F, bonded to Si of the surface; counted from free ClF3's F bonded to Cl (the mean of 3 such atoms, at 693.16 eV in r²SCAN, which lie from 692.35 to 694.77); its sort is unchecked against measurements", "r²SCAN": -1.8, "HSE06": -1.59, "PBEsol": -2.02}, {"member": "β-Si₃N₄(0001) with 6.0 NH₂ and 6.0 NH per nm²", "note": "1s of F, bonded to N of the surface; counted from free ClF3's F bonded to Cl (the mean of 3 such atoms, at 693.16 eV in r²SCAN, which lie from 692.35 to 694.77); its own record has a doubt; its sort is unchecked against measurements. Its energy was slow to settle, probably as electrons drifted into a level that the hole pulls down, so every functional's value may include some or all of that transfer. Its values, but for PBEsol's, are from a second start, which stops sooner, with less transfer of electrons, and where a transfer is real the first may be the better.", "HSE06": -2.17, "PBEsol": -2.57}]}, {"quantity": "shift from the substrate's own line, of a surface atom that the species has changed, in eV", "methods_and_checks": ["Plane-wave PAW DFT in VASP 6.6.1, as the difference of total energies with and without a core hole, corrected on a surface for the hole's periodic images. Each functional takes the same structure, which r²SCAN+rVV10 in our DFT code relaxed, mostly from a learned potential's proposal. Each element's binding energies are tied to one measured line, so the functionals' agreement on their size shows little, and it's their changes between members that test them. The runs have a frozen core, and on our test molecules r²SCAN's 2p shifts of Al, Si, P and S were on average 6 to 7% larger than all-electron PySCF's, by up to 0.6 eV, and some metals' were off by as large a share or more. A small shift whose initial- and final-state parts nearly cancel can be off by a larger one. A member with unlike atoms of an element gives the sort that its note names. Unless the quantity names an element, that atom can be of another element from one member to the next, as the one that binds comes first. Outside metals each face has its own zero, its vacuum level, so a change of binding energy between faces includes that of their potentials, and spectra wouldn't show it as it stands. Members can differ in their site and coverage, and their own records have the known errors."], "members": [{"member": "bare β-Si₃N₄(0001)", "note": "2p3/2 of surface Si bonded to 3 N, and to F of the species; its own record has a doubt; its sort is unchecked against measurements", "HSE06": 0.58, "PBEsol": -0.05}, {"member": "β-Si₃N₄(0001) with 6.0 NH₂ and 6.0 NH per nm²", "note": "1s of surface N bonded to 2 H and Si, and to F of the species; its own record has a doubt; its sort is unchecked against measurements. Its energy was slow to settle, probably as electrons drifted into a level that the hole pulls down, so every functional's value may include some or all of that transfer. Its values, but for PBEsol's, are from a second start, which stops sooner, with less transfer of electrons, and where a transfer is real the first may be the better.", "r²SCAN": 5.71, "HSE06": 6.0, "PBEsol": 5.33}]}]}